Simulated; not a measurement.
{"formula": "SmNi2Sb2", "space_group": "P4/nmm", "property": "orbital make-up of the electronic states", "method": {"name": "r²SCAN, with Löwdin's projections of the states", "program": "our DFT code", "known_error": "In our tests on 61 crystals, our DFT code and VASP agreed within 0.05 eV on a centre and 1 point on a share nine times in ten, but another choice of orbitals often changes a share by 10 to 60% of itself, and typically moves a centre by 0.1 eV, or by 0.3 for an early metal's d and 0.7 for a metal's p."}, "notes": ["Our DFT code projects the states on free atoms' orbitals, made orthogonal by Löwdin's method, and our own script averages over energy, so counts and shares are approximate.", "A shell's centre is the mean energy of the middle 80% of its filled states, over all its element's atoms, and its marks are the means around their 10% and 90% points. Its count includes its share of the bonds, so a formally empty shell has one too.", "Energies are from the Fermi level, and states are counted down to −12 eV, or −17 for Sm 5d, Sb 5s and Sb 5p. A shell may have gaps between its marks, so its centre is a mean and needn't be a level. Weight in a distant band can pull a mark far out, and the centre too.", "Densities of states are of both spins, and are converged to about 5%, except beside narrow peaks and in dips. Those at the Fermi level are averaged over about 0.1 eV, so beside a steep edge they take in its tail.", "The rest of the states lies in shells that aren't named, such as most elements' outer s, or in no orbital, as between the atoms. Most metals' empty p shells aren't projected on, so their neighbours' counts and shares take in part of that weight.", "The d shell of Sm is wide enough to take in part of the neighbours' states, so its weight in the filled states and at the Fermi level can be too high.", "These states are calculated without spin–orbit coupling, which would split Sb 5p.", "The remaining notes are on the crystal's structure and ground state.", "Sm is calculated as trivalent, with its 4f electrons held in the core, so their moment and levels are left out. Its PAW file is pslibrary's, regenerated with an added f projector that was set by agreement with VASP.", "The ground state's values with spin–orbit coupling are our DFT code's without it, plus the changes that VASP finds in r²SCAN, since our DFT code can't add it with our PAW files that hold 4f electrons in the core."], "caution": "The crystal's structure or ground state is in some doubt; see the notes after the results.", "values": {"filled_shells": {"Sm 5d": {"electrons_per_atom": 2.3, "centre_eV": -2.71, "lower_mark_eV": null, "upper_mark_eV": -0.4}, "Ni 3d": {"electrons_per_atom": 9.0, "centre_eV": -2.03, "lower_mark_eV": -3.6, "upper_mark_eV": -0.9}, "Sb 5s": {"electrons_per_atom": 1.6, "centre_eV": -10.25, "lower_mark_eV": -12.1, "upper_mark_eV": -5.1}, "Sb 5p": {"electrons_per_atom": 3.6, "centre_eV": -4.06, "lower_mark_eV": -6.5, "upper_mark_eV": -1.3}}, "states_at_the_fermi_level_per_eV_per_atom": 0.39, "mean_states_per_eV_per_atom_in_ranges_from_the_fermi_level": {"−1.5 to 0 eV": 0.79, "−0.3 to 0 eV": 0.5, "0 to 0.3 eV": 0.35, "0 to 1.5 eV": 0.32}, "shares_at_the_fermi_level_percent": {"Ni 3d": 44, "Sb 5p": 24, "Sm 5d": 22, "Sb 5s": 3, "the rest": 6}, "states_at_the_fermi_level_per_eV_per_atom_of_its_element": {"Sm 5d": 0.43, "Ni 3d": 0.44, "Sb 5s": 0.031, "Sb 5p": 0.24}}, "structure": {"origin_choice": 2, "cell": {"a": 4.432, "c": 9.908}, "sites": [["Sm", "2c", 0.25, 0.25, 0.2378], ["Ni", "2a", 0.75, 0.25, 0], ["Ni", "2c", 0.25, 0.25, 0.6237], ["Sb", "2b", 0.75, 0.25, 0.5], ["Sb", "2c", 0.25, 0.25, 0.874]], "relaxed_in": "r²SCAN", "starting_structure": "a calculated one from the Materials Project"}, "ground_state": {"method": "r²SCAN", "program": "our DFT code", "energy_above_hull_meV_per_atom": 26, "magnetic_order_without_4f_moments": "none"}, "notes_on_the_results": {"notes": ["Part of Sm 5d lies far down, among the s bands, which pull its lower mark down to −8.0 eV, so that isn't given as a value.", "Within 1.5 eV of the Fermi level the density of states, per eV and atom and averaged over about 0.1 eV, is highest (1.89) at the lower end of that range. Within 1.5 eV of the Fermi level it is lowest (0.25) at +1.00 eV.", "The remaining notes are on the crystal's structure and ground state.", "Learned potentials relaxed some other structures of this formula and put them higher, and DFT didn't calculate them, so one may still be lower."]}, "run_times": {"this_property": ["Our DFT code, r²SCAN single point with density of states (10 atoms, 256 k-points, 1,575-point k-mesh for the density of states): 21 s on 16 vCPUs (AMD EPYC)."]}}